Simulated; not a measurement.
{"material": "amorphous B₅₆Zn₂₁Si₁₅K₈ oxide", "family": "silicate glasses and oxynitrides", "design": {"base": "B", "second": "Si", "second_percent": 15, "third": "Zn", "third_percent": 21, "fourth": "K", "fourth_percent": 8, "nitrogen": 0}, "nominal_atomic_percent": {"B": 23.43, "K": 3.35, "O": 58.16, "Si": 6.28, "Zn": 8.79}, "method": "One cell of this glass, which learned potentials quenched from the melt and DFT then relaxed. One cell's values scatter about the glass's. Springs kept the hot anions from pairing. So fast a quench leaves more disorder than a real glass has, and the composition may really crystallise or unmix. VASP then calculated the cells in r²SCAN+rVV10 at one k-point, without spin. A cell counts as relaxed if no force is over 0.15 eV/Å. A learned potential proposes how the ions follow a strain or a field, and directions in which it slides are pinned. That can leave one cell's modulus a fifth too high. The moduli are Voigt's averages, an upper bound. Neighbours are counted within 1.32 times the cation's usual distance to its three nearest anions, and their means are over the cations. The mean bond length averages each kind of bond's median. The formation energy is from the elements' crystals and molecules, whose runs had their own cutoff and k-meshes, with no correction. The electrons' responses are plain r²SCAN's. The spectrum is of independent electrons on a finer mesh, with the empty bands raised by HSE06's shift. Tauc's line is fitted where α is 30,000 to 200,000 per cm, and no gap is given where it ends well below the cells' lowest transitions. The index is at 633 nm, from ε∞ in a finite field, with that spectrum's dispersion.", "check_against_measurements": {"summary": "Against measurements on dense films and bulk glasses of oxides and oxynitrides, this method's mean error, and its root-mean-square error in a change, were: density 1% low and 5% (45 cases); Young's modulus 18% low and 21% (29 cases); index 1% high and 3% (34 cases); dielectric constant κ 3% low and 37% (76 cases); Tauc gap 13% low and 23% (31 cases, and 1 with no value). Over amorphous materials of all sorts, they were 1% high and 2% for 50 bond lengths, and 1% high and 13% for 53 coordination numbers. No formation energy or thermal conductivity was compared.", "properties": {"density": {"bar": "met", "least_change_taken_as_resolved": "12%"}, "Young's modulus": {"bar": "missed, with an error in a change of 21% (23% among films), against a bar of 11% and 64% for predicting no change", "least_change_taken_as_resolved": "26%"}, "refractive index": {"bar": "missed, with an error in a change of 4.1% among films, against a bar of 3.5% and 19% for predicting no change", "least_change_taken_as_resolved": "7%"}, "dielectric constant κ": {"bar": "missed, with an error in a change of 37% (45% among films), against a bar of 15% and 90% for predicting no change", "least_change_taken_as_resolved": "57%"}, "Tauc gap": {"bar": "missed, with an error in a change of 23%, against a bar of 9% and 39% for predicting no change", "least_change_taken_as_resolved": "26%"}, "mean bond length": {"bar": "missed, with an error in a change of 2.7% among films, against a bar of 2% and 22% for predicting no change", "least_change_taken_as_resolved": "4%"}, "mean coordination number": {"bar": "missed, with an error in a change of 13% (15% among films), against a bar of 10% and 69% for predicting no change", "least_change_taken_as_resolved": "17%"}}}, "atoms_in_the_cell": {"B": 23, "K": 3, "O": 57, "Si": 6, "Zn": 9}, "density_g_per_cm3": 2.822, "youngs_modulus_gpa": 45.823, "mean_coordination": 3.951, "mean_bond_length_angstrom": 1.802, "formation_energy_ev_per_atom": -2.425, "static_dielectric_constant": 6.611, "refractive_index": 1.581, "tauc_gap_ev": 5.394, "bulk_modulus_gpa": 36.889, "shear_modulus_gpa": 17.72, "electronic_dielectric_constant": 2.466, "hse06_gap_between_levels_at_gamma_ev": 5.089, "failures": [], "structure_from_the_learned_potential": {"cubic_cell_side_angstrom": 10.637, "positions_angstrom": {"B": [[2.965, 9.218, 3.227], [1.066, 0.053, 2.931], [8.001, 5.937, 8.47], [10.598, 4.322, 3.171], [3.289, 6.961, 3.503], [4.815, 0.931, 0.364], [2.41, 2.136, 7.473], [3.519, 0.168, 6.67], [4.458, 7.235, 7.578], [2.806, 10.025, 0.937], [6.786, 1.994, 1.931], [1.548, 4.485, 7.794], [0.765, 5.434, 9.883], [5.832, 9.366, 6.979], [2.133, 5.15, 2.569], [10.489, 1.996, 3.887], [5.112, 2.578, 9.128], [4.241, 5.767, 1.616], [5.165, 3.511, 2.549], [0.272, 10.353, 0.46], [9.646, 1.669, 6.247], [9.179, 5.533, 0.038], [9.163, 6.403, 3.609]], "K": [[9.09, 8.837, 8.833], [1.944, 2.681, 0.618], [3.659, 4.139, 5.258]], "O": [[9.681, 10.519, 1.033], [9.977, 0.736, 7.209], [2.365, 10.08, 6.756], [7.967, 9.896, 3.61], [9.976, 3.28, 3.784], [0.714, 8.304, 7.679], [4.756, 6.407, 0.38], [8.104, 1.839, 1.678], [7.076, 1.035, 5.26], [3.065, 8.179, 4.105], [1.357, 10.397, 1.34], [9.542, 8.82, 5.457], [2.314, 5.98, 3.661], [4.044, 2.944, 3.012], [2.858, 9.393, 10.29], [5.837, 1.206, 1.366], [8.199, 6.255, 7.192], [5.477, 8.082, 7.555], [1.09, 4.339, 9.084], [10.202, 1.314, 5.03], [0.135, 9.741, 3.389], [4.363, 6.68, 2.748], [2.883, 5.271, 1.448], [2.39, 10.454, 3.548], [6.43, 2.995, 2.787], [8.21, 5.275, 0.888], [1.905, 1.526, 8.554], [4.763, 3.767, 8.55], [6.438, 4.067, 6.492], [1.988, 3.415, 7.078], [1.572, 5.713, 7.185], [0.389, 10.276, 9.765], [1.331, 6.645, 9.615], [0.655, 1.43, 2.957], [6.782, 5.35, 8.877], [8.333, 6.061, 4.641], [5.202, 4.661, 1.78], [1.22, 4.142, 2.663], [5.278, 10.328, 3.777], [7.881, 0.487, 9.947], [9.169, 7.671, 3.104], [6.577, 9.058, 5.711], [3.211, 8.995, 1.895], [4.767, 10.311, 6.741], [10.513, 5.255, 0.258], [10.087, 5.557, 3.093], [4.53, 2.193, 10.255], [8.928, 2.813, 6.533], [5.275, 10.541, 10.075], [9.823, 2.232, 10.371], [8.956, 6.162, 9.417], [4.672, 5.915, 7.202], [3.23, 7.586, 8.08], [3.387, 1.588, 6.666], [6.127, 1.823, 8.501], [6.816, 9.957, 7.92], [3.594, 0.584, 1.075]], "Si": [[8.861, 1.167, 0.433], [1.659, 7.108, 8.063], [6.667, 10.312, 4.549], [6.509, 0.301, 9.137], [9.365, 9.115, 3.848], [5.713, 4.795, 7.726]], "Zn": [[6.905, 2.16, 6.647], [0.406, 9.758, 6.328], [6.461, 5.521, 0.45], [8.34, 4.523, 5.781], [10.589, 1.496, 8.854], [3.863, 7.928, 0.001], [4.218, 1.025, 3.04], [2.026, 10.036, 8.698], [7.962, 7.652, 5.853]]}}, "structure_relaxed_by_dft": {"cubic_cell_side_angstrom": 10.619, "positions_angstrom": {"B": [[3.002, 9.199, 3.225], [1.076, 0.043, 2.931], [8.01, 5.873, 8.434], [10.595, 4.315, 3.179], [3.347, 6.942, 3.499], [4.794, 0.961, 0.37], [2.37, 2.128, 7.442], [3.497, 0.161, 6.637], [4.443, 7.235, 7.559], [2.805, 10.016, 0.931], [6.777, 2.034, 1.968], [1.532, 4.475, 7.792], [0.801, 5.427, 9.903], [5.826, 9.363, 6.969], [2.164, 5.129, 2.588], [10.47, 1.986, 3.886], [5.074, 2.58, 9.09], [4.243, 5.751, 1.568], [5.154, 3.523, 2.552], [0.264, 10.322, 0.476], [9.62, 1.667, 6.248], [9.193, 5.482, 0.049], [9.135, 6.388, 3.57]], "K": [[9.046, 8.771, 8.892], [1.942, 2.69, 0.618], [3.655, 4.105, 5.274]], "O": [[9.658, 10.499, 1.061], [9.932, 0.731, 7.213], [2.342, 10.05, 6.707], [7.947, 9.879, 3.581], [9.949, 3.269, 3.772], [0.696, 8.307, 7.685], [4.747, 6.39, 0.324], [8.094, 1.84, 1.72], [7.065, 1.038, 5.238], [3.129, 8.162, 4.106], [1.357, 10.364, 1.351], [9.504, 8.788, 5.436], [2.384, 5.948, 3.685], [4.018, 2.975, 3.012], [2.858, 9.403, 10.258], [5.804, 1.311, 1.357], [8.186, 6.222, 7.158], [5.472, 8.077, 7.548], [1.136, 4.33, 9.105], [10.197, 1.305, 5.036], [0.148, 9.713, 3.399], [4.395, 6.668, 2.703], [2.869, 5.273, 1.436], [2.413, 10.435, 3.547], [6.42, 3.023, 2.844], [8.202, 5.282, 0.898], [1.886, 1.514, 8.532], [4.724, 3.759, 8.493], [6.411, 4.057, 6.451], [1.926, 3.403, 7.046], [1.535, 5.709, 7.188], [0.371, 10.246, 9.761], [1.336, 6.649, 9.618], [0.663, 1.422, 2.956], [6.769, 5.316, 8.846], [8.281, 6.036, 4.585], [5.194, 4.633, 1.722], [1.25, 4.122, 2.713], [5.262, 10.325, 3.739], [7.875, 0.515, 9.949], [9.144, 7.659, 3.069], [6.56, 9.052, 5.694], [3.219, 8.971, 1.882], [4.755, 10.307, 6.738], [10.529, 5.239, 0.3], [10.096, 5.555, 3.088], [4.471, 2.188, 10.204], [8.905, 2.818, 6.522], [5.284, 10.529, 10.09], [9.827, 2.237, 10.394], [8.994, 6.037, 9.364], [4.662, 5.92, 7.164], [3.215, 7.577, 8.066], [3.346, 1.585, 6.625], [6.117, 1.831, 8.494], [6.811, 9.95, 7.918], [3.585, 0.597, 1.095]], "Si": [[8.849, 1.179, 0.469], [1.643, 7.105, 8.06], [6.652, 10.295, 4.524], [6.505, 0.314, 9.136], [9.345, 9.094, 3.826], [5.69, 4.79, 7.687]], "Zn": [[6.888, 2.152, 6.639], [0.379, 9.739, 6.299], [6.456, 5.505, 0.417], [8.311, 4.5, 5.723], [10.555, 1.48, 8.856], [3.881, 7.945, 0.011], [4.173, 1.056, 3.06], [1.997, 9.999, 8.659], [7.921, 7.614, 5.819]]}}, "run_times": ["melt and quench on the learned potential PET-MAD-S 1.6 (with VASP's single points, to correct its pressure), 6 runs (98 to 102 atoms): 7,270 to 8,060 s each on 4 vCPUs (AMD EPYC).", "r²SCAN+rVV10 relaxation in VASP, 6 runs (98 to 102 atoms): 639 to 3,858 s each on 16 vCPUs (AMD EPYC, Intel Xeon).", "r²SCAN response to a field in VASP, 4 runs (98 to 102 atoms): 689 to 2,084 s each on 16 vCPUs (AMD EPYC, Intel Xeon).", "r²SCAN+rVV10 force constants in VASP, 4 runs (98 to 102 atoms): 929 to 1,982 s each on 16 vCPUs (AMD EPYC, Intel Xeon).", "r²SCAN+rVV10 elastic constants in VASP, 6 runs (98 to 102 atoms): 1,375 to 2,979 s each on 16 vCPUs (AMD EPYC, Intel Xeon).", "HSE06 levels in VASP, 4 runs (98 to 102 atoms): 129 to 182 s each on 16 vCPUs (AMD EPYC, Intel Xeon).", "r²SCAN optical spectrum in VASP, 4 runs (98 to 102 atoms): 469 to 864 s each on 16 vCPUs (AMD EPYC, Intel Xeon)."]}